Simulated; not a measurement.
{"formula": "CrAsS4", "space_group": "C2/m", "property": "effective masses", "method": {"name": "r²SCAN+rVV10 without spin–orbit coupling or phonons, as the bare bands' conductivity masses, averaged over each edge's carriers at 300 K", "program": "The DFT code and BoltzTraP2 26.3.1", "known_error": "We have no test on magnets, whose masses depend strongly on the functional."}, "notes": ["The layers lie in the bc plane.", "A carrier's mass is the harmonic mean over directions.", "The distance to the next band is the least at one k-point, among the states within 0.1 eV of the edge.", "The masses are averaged over magnetic domains.", "The moments are held in their order, which a real crystal may have lost at 300 K. Another order, even of nearly the same energy, can halve or double a heavy mass.", "The remaining notes are on the crystal's structure and ground state.", "r²SCAN+rVV10 can choose the wrong magnetic order, or give one to a crystal that really has none."], "caution": "Some of these results are doubtful; see the notes after them.", "structure": {"cell": {"a": 13.147, "b": 3.391, "c": 5.934, "beta": 118.87}, "sites": [["Cr", "2a", 0, 0, 0], ["As", "2d", 0, 0.5, 0.5], ["S", "4i", 0.1191, 0, 0.4508], ["S", "4i", 0.3852, 0, 0.052]], "relaxed_in": "r²SCAN+rVV10", "starting_structure": "a calculated one from the Alexandria database"}, "values": {"electron_mass_mₑ": 1.2, "electron_masses_by_direction_mₑ": {"at 2° from c": 0.91, "along b": 1.1, "at 2° from the normal to the bc plane": 2.1}, "electron_mass_within_layers_mₑ": 1.0, "electron_density_of_states_mass_mₑ": 2.1, "effective_density_of_conduction_states_at_300_K_per_cm3": 7.5e+19, "distance_to_the_next_conduction_band_of_its_spin_eV": 0.18, "hole_mass_mₑ": 1.4, "hole_masses_by_direction_mₑ": {"along b": 0.88, "at 17° from c": 1.5, "at 17° from the normal to the bc plane": 3.1}, "hole_mass_within_layers_mₑ": 1.1, "hole_density_of_states_mass_mₑ": 2.0, "effective_density_of_valence_states_at_300_K_per_cm3": 7.3e+19, "distance_to_the_next_valence_band_of_its_spin_eV": 0.01}, "ground_state": {"method": "r²SCAN+rVV10", "program": "dft", "energy_above_hull_meV_per_atom": 67, "magnetic_order": "antiferromagnetic"}, "notes_on_the_results": {"notes": ["The gap of these bands, 0.30 eV, is well under HSE06's, 0.63, but HSE06 can overstate the gaps of such compounds, so either may be the nearer.", "The real crystal may be a metal, without these band edges.", "The magnetic cell is twice as large as the crystal's primitive cell. That folds the bands, so the next band can be the same one, brought from another wavevector.", "The remaining notes are on the crystal's structure and ground state.", "Against the structure on which the magnetic orders were first compared, the lowest one's relaxation strains the crystal by up to 2.4%.", "Calculated moments can open a gap as narrow as this crystal's in one that is really a metal, as r²SCAN's do in TaSe₂, though a real gap may also be wider."]}, "run_times": {"this_property": ["r²SCAN+rVV10 single point with band energies, 5 runs (12 atoms, 6×6×6 k-mesh, spin-polarised): from 19 s (bands at 110 k-points) to 30 s (bands at 320 k-points) on 16 vCPUs (AMD EPYC), summing to 2.2 min.", "BoltzTraP2, band interpolation and Boltzmann transport (12 atoms, 10 bands, 651 irreducible k-points): 10 s on 4 vCPUs (AMD EPYC).", "Together these used 35 vCPU-minutes."]}}